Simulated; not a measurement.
{"formula": "KCrVCl6", "space_group": "P-31c", "property": "magnetic ordering temperature, exchange couplings and magnons", "method": {"name": "r²SCAN+U+rVV10 (U = 1 eV on Cr and 1 eV on V) fit to collinear orders' energies, with a classical Monte Carlo", "program": "The DFT code and UppASD 6.0.2", "known_error": "On oxides and fluorides with a U it was mostly too low, and came within a quarter of the measured ordering temperature for 7 of 9 in our first test but only 1 of 11 in a second, where it gave 0.1 to 2 times the measured one, and it was far too high for a ferromagnetic iodide."}, "notes": ["These values belong to the calculated collinear order, which may well not be the real one, and another order would have others.", "The couplings are from the energies of collinear orders, with the relaxed crystal held. 10 runs were made, in cells of up to 36 atoms. The k-meshes have 12 to 32 points.", "The Curie–Weiss temperature is much rougher than an ordering temperature, and can have the wrong sign where couplings compete.", "A coupling's neighbours are the number of such pairs that an atom of its first site has, on average.", "With the same couplings, quantum spins S would have mean-field and Curie–Weiss temperatures (S + 1)/S times as large as these classical ones.", "With a U the couplings and magnons may still be too strong. Classical spins order too low, which can hide that in the temperature.", "The remaining notes are on the crystal's structure and ground state.", "In our tests on five chlorides and bromides, the gap in r²SCAN with a U was up to 1.5 eV too narrow.", "r²SCAN+U+rVV10 can choose the wrong magnetic order, or give one to a crystal that really has none."], "caution": "Some of these results are doubtful; see the notes after them.", "values": {"curie_temperature_K": 37, "mean_field_temperature_K": 98, "curie_weiss_temperature_K": 98, "model_keeps_the_order": true, "magnon_bandwidth_meV": 33, "spin_wave_stiffness_meV_Å2": 12, "exchange_stiffness_pJ_per_m": 0.13, "mean_spins_with_what_they_induce_μB": {"Cr": 3.0, "V": 3.0}, "chief_couplings": [{"pair": "Cr–V", "distance_Å": 3.62, "neighbours": 3, "J_meV": 8.3}, {"pair": "Cr–V", "distance_Å": 6.84, "neighbours": 2, "J_meV": 0.02}, {"pair": "Cr–V", "distance_Å": 7.24, "neighbours": 3, "J_meV": -0.09}, {"pair": "V–V", "distance_Å": 6.27, "neighbours": 6, "J_meV": 0.17}]}, "structure": {"cell": {"a": 6.268, "c": 13.672}, "sites": [["K", "2b", 0, 0, 0], ["Cr", "2c", "1/3", "2/3", 0.25], ["V", "2d", "2/3", "1/3", 0.25], ["Cl", "12i", 0.0134, 0.3699, 0.1504]], "relaxed_in": "r²SCAN+U+rVV10 (U = 1 eV on Cr and 1 eV on V)", "starting_structure": "a calculated one from the Alexandria database"}, "ground_state": {"method": "r²SCAN+U+rVV10", "program": "dft", "energy_above_hull_meV_per_atom": 12, "magnetic_order": "ferromagnetic", "kind_of_order_is_decided_in_this_method": false}, "notes_on_the_results": {"notes": ["They are fitted to E = −Σ J e·e over pairs of unit vectors, so a positive J favours parallel spins. There are 5 couplings, out to 7.2 Å, which take in those of longer bonds. Of the couplings, 1 is too small to tell from none, and taken as none. The fit misses the energies by 0.02 meV per spin, where those energies span 25 meV per spin.", "All of one atom's couplings add up to: Cr +24.7, V +25.7 meV.", "In the model this order is stable against every small turn, so no spiral, canting or other order lies lower.", "In one direction its order has next to no stiffness, since its layers or chains are hardly coupled or since couplings cancel, and a lone layer or chain of such spins never quite orders. So the Monte Carlo's figure is only an estimate: the temperature at which the order spreads across the finite sample that was simulated, or across one of its layers. Whether and where the real crystal orders would depend on its anisotropy and on quantum fluctuations, which are left out.", "The magnons are from linear spin-wave theory without anisotropy. Their stiffness is the geometric mean of three principal values that run from 0.63 to 55 meV Å².", "The remaining notes are on the crystal's structure and ground state.", "The magnetic order is undecided, since the lowest states are too close to rank with confidence."]}, "run_times": {"this_property": ["r²SCAN+U+rVV10 single point, 4 runs (18 atoms, 32 k-points, spin-polarised): 25 to 31 s each on 4 vCPUs (Intel Xeon), summing to 1.9 min.", "r²SCAN+U+rVV10 single point, 6 runs (36 atoms, 12 k-points, spin-polarised): 11 to 27 s each on 16 vCPUs, summing to 1.7 min.", "UppASD, classical Heisenberg Monte Carlo temperature scan with the model's ground state and spin waves (4 spins and 22 couplings per cell, supercells of some thousands of spins): 30 s on 16 vCPUs (Intel Xeon).", "Together these used 43 vCPU-minutes."]}}